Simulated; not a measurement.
{"material": "amorphous SiO₂/largely crystalline HfO₂ with an oxide layer of 75% Na and 25% Mo", "family": "dipole layers between amorphous silica and largely crystalline hafnia", "design": {"dopant": "Na", "codopant": "Mo", "share": 25}, "added_cations_1e14_per_cm2": {"Mo": 1.81, "Na": 5.44}, "method": "Learned potentials made this structure. NEP89 quenched the two films, and PET-MAD relaxed them, and then, with every mass set to 25 u, melted the middle of the stack at 5000 K, held it at 3200 K for 4.5 ps, cooled it to 1400 K in 9 ps and then to 100 K, and relaxed it. r²SCAN at 500 eV (PAW, Γ point, dipole correction) then relaxed it for up to 12 steps, towards 0.12 eV/Å. Atoms tagged 0 stayed where the potentials put them, and those tagged 2 moved as one body. The undoped stacks' and crystalline oxides' values were calculated beforehand in the DFT code, with the same PAW files. A threshold shift is the vacuum step of a blank, which is the same stack with a layer of HfO₂, less this stack's.", "check_against_measurements": "This method missed its check: for six elements, differences between mean shifts were 0.32 V off, where 0.25 was allowed and predicting no change gives 0.44. That supports a large change's direction, and not its size. The other quantities are unchecked. No measured shift was compared for Mo. No measured shift was compared for Na.", "limits": "There is no silicon channel, gate metal or fixed charge, and the layer was put at the interface by hand. The potentials have no explicit long-range electrostatics. PET-MAD's energies favour large dipoles more than r²SCAN's do, so it probably exaggerates differences between layers. The slab's free faces can set its gap. The melt's height is fixed by an assumed volume for each oxide, which the added thickness mostly repeats.", "note": "This is one small glass. Its step scatters from glass to glass by 0.6 to 1.2 V, depending on the layer, so only the mean of many is a prediction. A state's shares are as the DFT code divides it among the atoms, and another division would give other shares.", "zero_of_the_shifts": "The blank only adds HfO₂ to HfO₂, which should shift nothing, yet its vacuum step lies 0.26 ± 0.05 V from that of the stack with no layer, for an unknown cause. So the zero of these shifts is unsure by about that much, and those from the blank were mostly more negative than the measured ones.", "threshold_shift_of_all_cells_V": {"mean": -1.388, "standard_error": 0.07, "cells": 127, "mean_from_the_stack_with_no_layer": -1.122}, "r2SCAN": {"vacuum_step_hafnia_less_silica_eV": -1.296, "slab_gap_eV": 1.972, "highest_filled_state_shares": {"O": 0.95, "Si": 0.04, "Hf": 0.0, "Mo": 0.0, "Na": 0.01}, "lowest_empty_state_shares": {"O": 0.37, "Si": 0.01, "Hf": 0.03, "Mo": 0.59, "Na": 0.0}, "threshold_shift_V": -0.253, "largest_force_left_eV_per_angstrom": 0.098, "dopants": {"Mo": {"effective_coordination_number": 4.2, "oxygen_bond_angstrom": 1.813, "share_of_its_oxygens_on_Si": 0.3, "share_of_its_oxygens_on_Hf": 0.6}, "Na": {"effective_coordination_number": 3.72, "oxygen_bond_angstrom": 2.424, "share_of_its_oxygens_on_Si": 0.68, "share_of_its_oxygens_on_Hf": 0.23}}, "Si_O_Si_bridges": 43, "oxygens_on_one_Si": 10, "O_O_bonds": 0}, "structure_from_the_learned_potentials": {"cell_angstrom": [10.5, 10.5, 29.0], "elements": "O O Si O O O O O O O Si O O O Si Si O O Si Si O O Si Si O O Si O Si Si O Si Si Si Si Si O Si Si O Si O Si O O O O O Si O O O O O O Si O O O O O O O Si O O Si O O O O O Hf O O Hf O O O O O Hf Hf Hf O Hf O O O O Hf O O O Hf O O Hf Hf O O O O O O O Hf O O O Hf Hf Hf O O O O O O O O Hf O O O Hf Hf Hf O Hf O Hf O O Hf O O O O Hf Hf Hf O O O Mo Na Mo Na Na O O O O O Na O Na O O Na", "tags": "01011101001011010000100101111100011100000000010100001111011111011111100021121221221111222221221111221121121221112112212122112112122221121122122111111111111111111", "positions_angstrom": [[8.918, 8.432, 8.556], [8.332, 4.859, 11.48], [9.775, 1.052, 7.322], [8.222, 10.196, 10.363], [9.246, 7.518, 10.915], [5.905, 0.313, 11.226], [4.837, 8.443, 8.153], [7.985, 5.054, 17.378], [6.283, 1.078, 8.769], [0.777, 1.049, 6.734], [7.557, 7.169, 13.728], [5.702, 6.305, 5.725], [1.115, 9.694, 9.842], [4.95, 6.572, 10.194], [7.134, 6.383, 6.597], [9.402, 6.099, 11.772], [3.78, 4.45, 5.47], [2.109, 9.531, 5.61], [1.842, 8.138, 6.451], [5.511, 2.351, 8.124], [7.127, 6.284, 15.082], [2.535, 3.349, 7.424], [4.111, 5.93, 6.121], [8.646, 3.514, 10.596], [6.579, 3.515, 7.901], [0.445, 5.684, 11.448], [0.756, 0.703, 9.972], [2.968, 5.648, 12.261], [0.125, 7.685, 16.515], [8.343, 8.59, 10.052], [4.159, 5.885, 7.745], [8.142, 3.76, 7.623], [2.794, 3.078, 8.993], [0.217, 2.431, 12.278], [1.86, 4.75, 11.594], [7.814, 6.431, 16.559], [8.94, 2.442, 7.022], [2.239, 0.499, 6.308], [9.228, 8.556, 6.965], [8.087, 7.658, 6.196], [5.133, 6.892, 8.588], [8.111, 5.044, 6.598], [3.501, 2.99, 6.159], [4.367, 2.756, 9.192], [4.866, 2.257, 6.649], [0.491, 0.958, 11.61], [2.849, 6.98, 5.802], [6.823, 8.147, 10.366], [3.508, 9.333, 8.483], [3.264, 0.193, 7.589], [6.653, 6.576, 8.14], [2.259, 8.384, 8.02], [7.668, 8.716, 13.766], [9.694, 2.439, 13.488], [1.551, 3.386, 12.46], [4.476, 10.086, 11.442], [0.204, 7.961, 6.508], [2.407, 4.308, 10.04], [7.59, 2.284, 10.757], [6.399, 6.634, 12.574], [4.716, 8.554, 12.003], [8.996, 6.43, 13.294], [8.663, 4.085, 9.134], [7.042, 0.834, 10.228], [3.769, 9.841, 10.004], [10.135, 3.122, 10.908], [5.745, 7.474, 11.358], [1.899, 1.818, 9.487], [9.076, 7.391, 16.194], [9.102, 10.183, 6.713], [2.8, 1.732, 5.377], [9.939, 0.973, 8.942], [10.327, 7.945, 23.196], [3.438, 3.126, 18.007], [10.203, 0.97, 18.795], [6.826, 2.698, 23.199], [1.48, 5.217, 20.097], [1.579, 3.991, 23.571], [3.326, 1.222, 21.809], [6.613, 9.962, 17.987], [10.325, 9.197, 21.613], [3.326, 2.696, 23.197], [4.977, 3.006, 16.567], [10.354, 9.541, 19.377], [5.356, 2.738, 12.609], [10.404, 6.074, 19.149], [8.577, 1.552, 23.623], [3.326, 6.473, 21.811], [6.828, 6.472, 21.811], [8.575, 9.241, 23.571], [8.577, 5.36, 22.098], [8.195, 2.615, 19.769], [10.327, 6.475, 21.807], [1.575, 1.55, 23.621], [3.081, 1.085, 18.765], [0.226, 9.156, 17.334], [4.517, 1.074, 17.228], [10.397, 2.677, 19.704], [3.327, 7.946, 23.198], [5.076, 1.55, 23.622], [1.801, 10.266, 19.964], [0.492, 0.365, 14.814], [10.326, 1.224, 21.81], [4.568, 7.862, 16.142], [5.12, 4.957, 16.862], [5.077, 6.8, 23.623], [4.876, 6.698, 17.656], [6.826, 9.196, 21.614], [10.326, 3.947, 21.616], [6.396, 2.704, 18.047], [7.126, 8.524, 19.356], [6.802, 1.123, 19.224], [6.828, 7.945, 23.198], [8.286, 10.264, 19.966], [1.748, 0.91, 17.162], [5.072, 3.991, 23.571], [8.573, 3.992, 23.573], [1.108, 7.81, 19.624], [6.827, 1.223, 21.811], [8.602, 5.413, 20.025], [8.579, 6.8, 23.623], [5.076, 0.11, 22.098], [4.983, 0.733, 19.956], [3.218, 6.378, 18.713], [3.326, 3.946, 21.613], [3.214, 4.382, 19.487], [7.187, 4.288, 19.157], [1.575, 0.111, 22.096], [5.241, 4.892, 19.809], [5.076, 5.361, 22.098], [5.076, 9.24, 23.571], [8.575, 0.111, 22.098], [6.826, 3.945, 21.615], [6.887, 7.276, 17.649], [4.97, 9.811, 16.412], [1.574, 9.241, 23.569], [1.944, 2.507, 19.818], [9.053, 7.878, 19.192], [3.327, 9.195, 21.614], [10.327, 2.696, 23.199], [3.041, 8.319, 19.655], [1.576, 5.361, 22.098], [1.575, 6.8, 23.623], [3.815, 0.486, 12.614], [5.552, 0.142, 14.69], [4.8, 1.672, 13.855], [3.31, 7.266, 13.88], [1.485, 10.082, 15.944], [0.291, 2.732, 16.205], [4.712, 4.478, 11.294], [3.599, 2.452, 14.906], [1.142, 8.172, 15.35], [5.197, 7.881, 19.516], [3.124, 9.984, 15.308], [0.608, 6.417, 17.331], [9.053, 10.483, 13.394], [6.141, 2.555, 15.017], [1.069, 7.605, 10.056], [10.383, 4.076, 18.404], [3.435, 9.458, 18.102], [7.762, 3.666, 13.818]]}, "structure_after_r2SCAN": {"cell_angstrom": [10.5, 10.5, 29.0], "elements": "O O Si O O O O O O O Si O O O Si Si O O Si Si O O Si Si O O Si O Si Si O Si Si Si Si Si O Si Si O Si O Si O O O O O Si O O O O O O Si O O O O O O O Si O O Si O O O O O Hf O O Hf O O O O O Hf Hf Hf O Hf O O O O Hf O O O Hf O O Hf Hf O O O O O O O Hf O O O Hf Hf Hf O O O O O O O O Hf O O O Hf Hf Hf O Hf O Hf O O Hf O O O O Hf Hf Hf O O O Mo Na Mo Na Na O O O O O Na O Na O O Na", "tags": "01011101001011010000100101111100011100000000010100001111011111011111100021121221221111222221221111221121121221112112212122112112122221121122122111111111111111111", "positions_angstrom": [[8.918, 8.432, 8.556], [8.322, 4.84, 11.475], [9.775, 1.052, 7.322], [8.221, 10.198, 10.367], [9.216, 7.504, 10.882], [5.903, 0.299, 11.232], [4.837, 8.443, 8.153], [7.995, 4.855, 17.085], [6.283, 1.078, 8.769], [0.777, 1.049, 6.734], [7.518, 7.112, 13.616], [5.702, 6.305, 5.725], [1.118, 9.696, 9.836], [4.921, 6.589, 10.178], [7.134, 6.383, 6.597], [9.392, 6.089, 11.725], [3.78, 4.45, 5.47], [2.109, 9.531, 5.61], [1.842, 8.138, 6.451], [5.511, 2.351, 8.124], [7.064, 6.128, 14.879], [2.535, 3.349, 7.424], [4.111, 5.93, 6.121], [8.637, 3.503, 10.591], [6.579, 3.515, 7.901], [0.422, 5.67, 11.377], [0.761, 0.703, 9.964], [2.931, 5.696, 12.207], [0.083, 7.534, 16.177], [8.328, 8.595, 10.038], [4.159, 5.885, 7.745], [8.142, 3.76, 7.623], [2.794, 3.078, 8.993], [0.236, 2.437, 12.265], [1.85, 4.766, 11.548], [7.786, 6.252, 16.331], [8.94, 2.442, 7.022], [2.239, 0.499, 6.308], [9.228, 8.556, 6.965], [8.087, 7.658, 6.196], [5.133, 6.892, 8.588], [8.111, 5.044, 6.598], [3.501, 2.99, 6.159], [4.367, 2.756, 9.192], [4.866, 2.257, 6.649], [0.484, 0.966, 11.598], [2.849, 6.98, 5.802], [6.794, 8.179, 10.319], [3.508, 9.333, 8.483], [3.264, 0.193, 7.589], [6.653, 6.576, 8.14], [2.259, 8.384, 8.02], [7.56, 8.663, 13.679], [9.745, 2.481, 13.508], [1.56, 3.403, 12.416], [4.466, 10.068, 11.408], [0.204, 7.961, 6.508], [2.402, 4.322, 10.007], [7.598, 2.266, 10.76], [6.407, 6.572, 12.446], [4.714, 8.553, 11.994], [9.008, 6.439, 13.242], [8.663, 4.085, 9.134], [7.034, 0.828, 10.226], [3.767, 9.83, 9.985], [10.122, 3.116, 10.907], [5.732, 7.488, 11.315], [1.898, 1.823, 9.489], [9.008, 7.257, 15.951], [9.102, 10.183, 6.713], [2.8, 1.732, 5.377], [9.939, 0.973, 8.942], [10.26, 7.793, 22.84], [3.356, 2.973, 17.683], [10.147, 0.804, 18.438], [6.76, 2.545, 22.842], [1.41, 5.066, 19.745], [1.513, 3.838, 23.214], [3.26, 1.07, 21.453], [6.555, 9.784, 17.641], [10.258, 9.044, 21.256], [3.26, 2.544, 22.84], [4.914, 2.906, 16.294], [10.288, 9.384, 19.021], [5.298, 2.759, 12.369], [10.342, 5.912, 18.783], [8.51, 1.399, 23.267], [3.26, 6.321, 21.455], [6.761, 6.32, 21.454], [8.508, 9.088, 23.214], [8.51, 5.208, 21.742], [8.141, 2.453, 19.436], [10.261, 6.322, 21.451], [1.509, 1.397, 23.265], [2.994, 0.933, 18.397], [0.207, 9.0, 16.991], [4.473, 0.935, 16.906], [10.332, 2.513, 19.352], [3.26, 7.794, 22.842], [5.01, 1.398, 23.266], [1.742, 10.106, 19.606], [0.436, 0.192, 14.451], [10.259, 1.071, 21.454], [4.602, 7.735, 15.785], [5.092, 4.839, 16.6], [5.01, 6.648, 23.266], [4.82, 6.596, 17.334], [6.759, 9.043, 21.258], [10.259, 3.795, 21.26], [6.32, 2.564, 17.758], [7.061, 8.368, 19.051], [6.739, 0.954, 18.864], [6.761, 7.793, 22.841], [8.225, 10.113, 19.62], [1.691, 0.775, 16.784], [5.006, 3.838, 23.215], [8.506, 3.84, 23.216], [1.041, 7.649, 19.269], [6.76, 1.071, 21.455], [8.541, 5.259, 19.686], [8.512, 6.647, 23.267], [5.01, -0.043, 21.742], [4.931, 0.548, 19.609], [3.153, 6.239, 18.36], [3.26, 3.794, 21.257], [3.139, 4.248, 19.139], [7.115, 4.123, 18.861], [1.509, -0.042, 21.739], [5.161, 4.754, 19.498], [5.01, 5.208, 21.742], [5.009, 9.088, 23.215], [8.508, -0.041, 21.742], [6.76, 3.793, 21.259], [6.845, 7.046, 17.433], [4.935, 9.699, 16.043], [1.508, 9.088, 23.213], [1.879, 2.342, 19.488], [8.994, 7.725, 18.852], [3.26, 9.042, 21.257], [10.26, 2.544, 22.842], [2.97, 8.179, 19.298], [1.509, 5.208, 21.742], [1.509, 6.648, 23.267], [3.706, 0.515, 12.455], [5.519, 0.103, 14.371], [4.775, 1.68, 13.609], [3.173, 7.298, 13.815], [1.436, 9.932, 15.589], [0.214, 2.646, 15.78], [4.69, 4.564, 11.256], [3.57, 2.443, 14.668], [1.066, 8.018, 14.985], [5.113, 7.76, 19.189], [3.08, 9.812, 14.959], [0.574, 6.258, 16.975], [8.945, 10.419, 13.223], [6.136, 2.49, 14.78], [1.066, 7.602, 10.04], [10.345, 3.9, 18.05], [3.35, 9.3, 17.726], [7.775, 3.732, 13.788]]}, "run_times": ["melt and quench of 2 cells with the learned potential PET-MAD, 64 runs (161 atoms): 1,928 to 7,036 s each on 4 vCPUs (AMD EPYC, Intel Xeon).", "r²SCAN relaxation, 127 runs (161 atoms): 103 to 718 s each on 16 vCPUs (AMD EPYC, Intel Xeon).", "HSE06 single point, 4 runs (161 atoms): 745 to 790 s each on 16 vCPUs (AMD EPYC, Intel Xeon)."]}